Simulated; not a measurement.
{"series": "Exchange of OiPr in M(OiPr)4 with NH3, in the gas", "what_changes": "the central atom, M", "about": "These values are gathered from the members' own records, and the series may have further members that aren't given here. A pair of members is compared in the methods that have both. The methods disagree on it if two put it in opposite orders, each by more than any stated margin, and it's otherwise too close to tell if one is within that margin. Signs are counted likewise. A percentage is null where the mean size is within the margin. Agreement between methods doesn't show that they're right.", "quantities": [{"quantity": "the reaction's enthalpy at 298 K, in kJ/mol", "methods_and_checks": ["Single points, in Gaussian bases, on PBE0-D3(BJ) structures, with shared vibrational and spin–orbit terms. CCSD(T) is in a triple-zeta basis, with MP2's correction to quadruple zeta. A member may never have been made. The check that follows covers only the members that are marked as within it. On 30 measured exchange enthalpies (nearly all the mean, per ligand, of replacing all of a centre's halides, methyls or hydrides with HF or water), ωB97M-V is off by a mean of 5 kJ/mol (11%), and passes the marks that were set beforehand."], "members": [{"member": "Ti(OiPr)4", "ωB97M-V": 73.3, "PBE0-D3(BJ)": 74.3, "r²SCAN-D4": 76.8, "ωB97M(2)": 77.1}, {"member": "Zr(OiPr)4", "ωB97M-V": 79.2, "PBE0-D3(BJ)": 78.1, "r²SCAN-D4": 80.2, "ωB97M(2)": 82.3}, {"member": "Hf(OiPr)4", "ωB97M-V": 73.5, "PBE0-D3(BJ)": 72.7, "r²SCAN-D4": 74.8, "ωB97M(2)": 76.6}, {"member": "V(OiPr)4", "ωB97M-V": 52.4, "PBE0-D3(BJ)": 52.0, "r²SCAN-D4": 56.5, "ωB97M(2)": 57.0}, {"member": "Si(OiPr)4", "ωB97M-V": 55.8, "PBE0-D3(BJ)": 52.0, "r²SCAN-D4": 56.7, "ωB97M(2)": 56.7, "CCSD(T)": 58.5}, {"member": "Ge(OiPr)4", "ωB97M-V": 30.4, "PBE0-D3(BJ)": 26.3, "r²SCAN-D4": 32.5, "ωB97M(2)": 32.0}, {"member": "Sn(OiPr)4", "ωB97M-V": 33.3, "PBE0-D3(BJ)": 29.1, "r²SCAN-D4": 35.7, "ωB97M(2)": 31.5}], "agreement": {"margin": 4.0, "all methods": {"on_each_member's_sign": {"agree": 7, "disagree": 0}, "on_each_pair's_order": {"agree": 17, "disagree": 0, "too_close_to_tell": 4}}, "PBE0-D3(BJ) against ωB97M-V": {"on_each_member's_sign": {"agree": 7, "disagree": 0}, "on_each_pair's_order": {"agree": 17, "disagree": 0, "too_close_to_tell": 4}, "mean_difference": -1.91, "mean_absolute_difference_as_percent_of_the_mean_size": 3.9, "mean_absolute_difference_in_changes_between_members_as_percent_of_their_mean_size": 10.5}, "r²SCAN-D4 against ωB97M-V": {"on_each_member's_sign": {"agree": 7, "disagree": 0}, "on_each_pair's_order": {"agree": 17, "disagree": 0, "too_close_to_tell": 4}, "mean_difference": 2.19, "mean_absolute_difference_as_percent_of_the_mean_size": 3.8, "mean_absolute_difference_in_changes_between_members_as_percent_of_their_mean_size": 6.3}, "ωB97M(2) against ωB97M-V": {"on_each_member's_sign": {"agree": 7, "disagree": 0}, "on_each_pair's_order": {"agree": 18, "disagree": 0, "too_close_to_tell": 3}, "mean_difference": 2.19, "mean_absolute_difference_as_percent_of_the_mean_size": 4.7, "mean_absolute_difference_in_changes_between_members_as_percent_of_their_mean_size": 10.7}}}, {"quantity": "the saddle point's enthalpy over the separate reactants at 298 K, in kJ/mol", "methods_and_checks": ["Single points, in Gaussian bases, on PBE0-D3(BJ) structures, with shared vibrational and spin–orbit terms. CCSD(T) is in a triple-zeta basis, with MP2's correction to quadruple zeta. A member may never have been made. The check that follows covers only the members that are marked as within it. A check on 9 measured activation energies (of β-hydride elimination from alkyls of B, Al and Ga, and of the decay of SiH4, Si2H6 and GeH4) missed its marks, as only 5 gave a saddle in PBE0. With ωB97M-V added for such saddles, 9 of the same cases give one, and ωB97M-V is off by a mean of 10 kJ/mol (6.3%), and most on Si2H6, whose saddle lies under its products. Its changes between like molecules are 83% off, and too few are clear for a verdict. Any complex of the two reactants isn't calculated here. Where a Lewis acid meets a base such as NH3 or H2O, the barrier from their complex can be higher by 100 kJ/mol or more."], "members": [{"member": "Ti(OiPr)4", "note": "In enthalpy the saddle lies below the separate products, so parting those takes more than this barrier.", "ωB97M-V": 55.7, "PBE0-D3(BJ)": 52.1, "r²SCAN-D4": 47.2, "ωB97M(2)": 55.9}, {"member": "Zr(OiPr)4", "note": "In enthalpy the saddle lies below the separate products, so parting those takes more than this barrier.", "ωB97M-V": 37.3, "PBE0-D3(BJ)": 32.8, "r²SCAN-D4": 29.0, "ωB97M(2)": 40.9}, {"member": "Hf(OiPr)4", "note": "In enthalpy the saddle lies below the separate products, so parting those takes more than this barrier.", "ωB97M-V": 34.4, "PBE0-D3(BJ)": 32.5, "r²SCAN-D4": 30.9, "ωB97M(2)": 37.6}, {"member": "V(OiPr)4", "ωB97M-V": 65.1, "PBE0-D3(BJ)": 61.8, "r²SCAN-D4": 56.9, "ωB97M(2)": 66.9}, {"member": "Si(OiPr)4", "ωB97M-V": 120.8, "PBE0-D3(BJ)": 113.3, "r²SCAN-D4": 112.7, "ωB97M(2)": 126.2}, {"member": "Ge(OiPr)4", "ωB97M-V": 73.3, "PBE0-D3(BJ)": 64.5, "r²SCAN-D4": 61.2, "ωB97M(2)": 77.8}, {"member": "Sn(OiPr)4", "note": "In enthalpy the saddle lies below the separate products, so parting those takes more than this barrier.", "ωB97M-V": 14.6, "PBE0-D3(BJ)": 6.4, "r²SCAN-D4": 2.1, "ωB97M(2)": 15.5}], "agreement": {"margin": 4.0, "all methods": {"on_each_member's_sign": {"agree": 6, "disagree": 0, "too_close_to_tell": 1}, "on_each_pair's_order": {"agree": 19, "disagree": 0, "too_close_to_tell": 2}}, "PBE0-D3(BJ) against ωB97M-V": {"on_each_member's_sign": {"agree": 7, "disagree": 0}, "on_each_pair's_order": {"agree": 19, "disagree": 0, "too_close_to_tell": 2}, "mean_difference": -5.4, "mean_absolute_difference_as_percent_of_the_mean_size": 9.4, "mean_absolute_difference_in_changes_between_members_as_percent_of_their_mean_size": 8.1}, "r²SCAN-D4 against ωB97M-V": {"on_each_member's_sign": {"agree": 6, "disagree": 0, "too_close_to_tell": 1}, "on_each_pair's_order": {"agree": 20, "disagree": 0, "too_close_to_tell": 1}, "mean_difference": -8.74, "mean_absolute_difference_as_percent_of_the_mean_size": 15.3, "mean_absolute_difference_in_changes_between_members_as_percent_of_their_mean_size": 8.3}, "ωB97M(2) against ωB97M-V": {"on_each_member's_sign": {"agree": 7, "disagree": 0}, "on_each_pair's_order": {"agree": 20, "disagree": 0, "too_close_to_tell": 1}, "mean_difference": 2.8, "mean_absolute_difference_as_percent_of_the_mean_size": 4.9, "mean_absolute_difference_in_changes_between_members_as_percent_of_their_mean_size": 5.8}}}]}